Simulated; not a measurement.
{"formula": "C10H28Co2N2O18", "space_group": "P-1", "property": "band gap", "method": {"name": "HSE06, without phonons or spin–orbit coupling", "program": "dft", "known_error": "In our tests on 44 magnetic insulators of 3d metals, HSE06 missed the measured gap, mostly an edge of absorption, by 0.7 eV on average, and was usually too wide."}, "notes": ["Excitations within a partly filled d shell can absorb light far below this gap.", "Coordinates of k are in the reciprocal axes of the conventional cell.", "The remaining notes are on the crystal's structure and ground state.", "r²SCAN+U+rVV10 can choose the wrong magnetic order, or give one to a crystal that really has none."], "caution": "The crystal's structure or ground state is in some doubt; see the notes after the results.", "structure": {"cell": {"a": 7.059, "b": 8.263, "c": 8.633, "alpha": 88.79, "beta": 94.66, "gamma": 108.99}, "sites": [["N", "2i", 0.05, 0.1906, 0.1373], ["H", "2i", 0.0414, 0.0126, 0.708], ["H", "2i", 0.0381, 0.1628, 0.8995], ["H", "2i", 0.077, 0.3936, 0.6273], ["H", "2i", 0.1415, 0.4438, 0.2147], ["H", "2i", 0.1555, 0.4193, 0.0145], ["H", "2i", 0.2246, 0.067, 0.273], ["H", "2i", 0.2285, 0.0957, 0.0038], ["H", "2i", 0.2491, 0.4245, 0.7621], ["H", "2i", 0.2674, 0.8021, 0.0589], ["H", "2i", 0.2949, 0.6929, 0.3863], ["H", "2i", 0.3711, 0.0306, 0.581], ["H", "2i", 0.4078, 0.7137, 0.1505], ["H", "2i", 0.4937, 0.6913, 0.4731], ["H", "2i", 0.5042, 0.0366, 0.7366], ["Co", "2i", 0.2544, 0.7158, 0.6927], ["C", "2i", 0.0722, 0.0914, -0.0006], ["C", "2i", 0.0902, 0.1012, 0.2842], ["C", "2i", 0.1146, 0.2027, 0.4336], ["C", "2i", 0.1891, 0.3729, 0.1294], ["C", "2i", 0.4144, 0.4055, 0.1589], ["O", "2i", 0.0053, 0.7159, 0.5466], ["O", "2i", 0.1264, 0.4536, 0.7276], ["O", "2i", 0.1467, 0.805, 0.8745], ["O", "2i", 0.2463, 0.1909, 0.5347], ["O", "2i", 0.337, 0.7976, 0.1615], ["O", "2i", 0.3479, 0.6467, 0.478], ["O", "2i", 0.4304, 0.9612, 0.6488], ["O", "2i", 0.4802, 0.2819, 0.1752], ["O", "2i", 0.4813, 0.4387, 0.833]], "relaxed_in": "r²SCAN+U+rVV10 (U = 2.3 eV on Co)", "starting_structure": "a measured one from the Crystallography Open Database"}, "values": {"band_gap_eV": 4.95, "gap_type": "direct", "valence_top_at": "zone-boundary point k = (−0.5, 0.5, 0.5)", "conduction_bottom_at": "zone-boundary point k = (−0.5, 0.5, 0.5)", "least_direct_gap_eV": 4.95, "sizes_of_the_largest_moments_within_atomic_spheres_μB": {"Co": 2.63}}, "ground_state": {"method": "r²SCAN+U+rVV10", "program": "dft", "energy_above_hull_meV_per_atom": 164, "band_gap_eV": 3.85, "magnetic_order": "antiferromagnetic", "kind_of_order_is_decided_in_this_method": false}, "notes_on_the_results": {"notes": ["The valence bands are as high at the zone-boundary point k = (0, 0.5, −0.5), to within 0.01 eV.", "The remaining notes are on the crystal's structure and ground state.", "The lowest calculated mixture of competing phases rests on the fitted energy of Co, with which that metal's compounds are usually off by 0.1 eV for each of its atoms, and seldom by over 0.3. Alloys and other metal-rich compounds of Co are left out in r²SCAN+U+rVV10, and one of them might lower the mixture.", "The magnetic order is undecided, since the lowest states are too close to rank with confidence."]}, "run_times": {"this_property": ["HSE06 single point with band energies (60 atoms, 12 k-points, bands at 6 k-points, spin-polarised): 2.8 min on 16 vCPUs (AMD EPYC)."]}}